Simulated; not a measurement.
{"formula": "La4RhO7", "space_group": "C2/m", "property": "phonon spectrum", "method": {"name": "harmonic phonons by finite displacements in r²SCAN", "program": "The DFT code for the forces and phonopy 4.13 for the interpolation, with our own scripts for the force constants and sums", "known_error": "In our tests on crystals that r²SCAN makes magnetic metals, the highest optical frequency at Γ, without any longitudinal shift, was typically 4% from the measured one and at worst 19% (12 crystals), but it gave a stable ferromagnet (hcp Co) a large imaginary mode in two programs."}, "notes": ["The force constants are from frozen waves at 6 distinct wavevectors, on a superlattice that is at least 7 Å across. The softest waves were calculated again with more k-points.", "The electrons are smeared by 0.15 eV, which weakens any anomaly that comes from the Fermi surface.", "The sums over the modes are given whether or not the crystal survives to each temperature, and leave out anharmonicity, thermal expansion, the electrons' part and the spins' part.", "The k-points can move a metal's low modes far: in our tests a denser mesh raised one by half in one metal, and made a large imaginary one real in another.", "The spectrum is that of this magnetic state, and weak moments that the real metal lacks could hide an instability.", "An instability that the Fermi surface causes between the calculated wavevectors could be missed, as could a weak one to a uniform strain.", "The Debye temperature is that of a Debye spectrum with the same mean frequency, and can lie far from the usual one, which rests on the sound waves.", "Wavevectors q are in the reciprocal axes of the conventional cell.", "The remaining notes are on the crystal's structure and ground state.", "Without a U, r²SCAN can turn an insulating oxide or halide with moments into a metal.", "r²SCAN can give a metal moments that are too large, or that the real one lacks, and can choose the wrong order."], "caution": "Some of these results are doubtful; see the notes after them.", "structure": {"cell": {"a": 13.571, "b": 3.972, "c": 9.44, "beta": 133.15}, "sites": [["La", "4i", 0.2504, 0, 0.841], ["La", "4i", 0.4162, 0, 0.6142], ["Rh", "2a", 0, 0, 0], ["O", "2b", 0, 0.5, 0], ["O", "4i", 0.0896, 0, 0.8932], ["O", "4i", 0.2047, 0, 0.5564], ["O", "4i", 0.3717, 0, 0.3081]], "relaxed_in": "r²SCAN", "starting_structure": "a calculated one from the Alexandria database"}, "values": {"has_imaginary_modes": false, "highest_frequency_cm-1": 586, "optical_frequencies_at_gamma_cm-1": [84, 93, 96, 99, 114, 120, 121, 123, 163, 163, 176, 186, 213, 238, 250, 258, 279, 280, 303, 325, 332, 338, 341, 360, 395, 411, 414, 424, 449, 500, 510, 537, 586], "frequencies_at_zone_boundary_cm-1": {"q = (1/2, 1/2, 1/2)": [22, 88, 89, 99, 103, 111, 123, 125, 130, 141, 166, 176, 186, 190, 194, 216, 220, 238, 243, 266, 282, 286, 307, 313, 314, 335, 350, 355, 389, 405, 430, 495, 510, 532, 544, 581], "q = (1/2, 1/2, 0)": [39, 88, 100, 102, 108, 108, 117, 126, 130, 141, 169, 170, 178, 191, 195, 216, 219, 226, 250, 280, 280, 284, 295, 304, 332, 342, 346, 356, 389, 401, 428, 501, 505, 532, 543, 581], "q = (0, 0, 1/2)": [52, 56, 63, 67, 87, 90, 103, 112, 118, 122, 150, 155, 157, 167, 182, 199, 245, 249, 267, 284, 293, 298, 329, 331, 349, 357, 367, 391, 408, 417, 424, 455, 487, 517, 540, 586], "q = (1, 0, 0)": [57, 72, 75, 82, 94, 97, 100, 104, 109, 127, 137, 145, 152, 164, 191, 219, 219, 237, 282, 285, 296, 318, 318, 329, 362, 367, 371, 389, 408, 415, 437, 453, 482, 505, 553, 586], "q = (1, 0, 1/2)": [60, 67, 70, 72, 93, 96, 105, 113, 115, 115, 123, 123, 153, 178, 188, 223, 237, 255, 282, 288, 291, 297, 317, 348, 351, 365, 368, 383, 406, 415, 430, 455, 498, 505, 548, 586]}, "dispersion_cm-1": {"(ζ, 0, 0)": {"ζ = 0": [0, 0, 0, 84, 93, 96, 99, 114, 120, 121, 123, 163, 163, 176, 186, 213, 238, 250, 258, 279, 280, 303, 325, 332, 338, 341, 360, 395, 411, 414, 424, 449, 500, 510, 537, 586], "ζ = 1/2*": [36, 38, 78, 85, 87, 94, 97, 103, 113, 122, 131, 153, 160, 177, 182, 206, 243, 250, 274, 287, 294, 301, 328, 338, 350, 353, 366, 393, 395, 414, 433, 454, 486, 509, 549, 586], "ζ = 1": [57, 72, 75, 82, 94, 97, 100, 104, 109, 127, 137, 145, 152, 164, 191, 219, 219, 237, 282, 285, 296, 318, 318, 329, 362, 367, 371, 389, 408, 415, 437, 453, 482, 505, 553, 586]}, "(0, ζ, 0)": {"ζ = 0": [0, 0, 0, 84, 93, 96, 99, 114, 120, 121, 123, 163, 163, 176, 186, 213, 238, 250, 258, 279, 280, 303, 325, 332, 338, 341, 360, 395, 411, 414, 424, 449, 500, 510, 537, 586], "ζ = 1/2*": [42, 90, 92, 101, 109, 114, 116, 118, 122, 141, 174, 177, 179, 183, 195, 210, 218, 236, 252, 259, 278, 281, 298, 310, 332, 341, 345, 357, 390, 404, 424, 501, 503, 535, 542, 581], "ζ = 1": [57, 72, 75, 82, 94, 97, 100, 104, 109, 127, 137, 145, 152, 164, 191, 219, 219, 237, 282, 285, 296, 318, 318, 329, 362, 367, 371, 389, 408, 415, 437, 453, 482, 505, 553, 586]}, "(0, 0, ζ)": {"ζ = 0": [0, 0, 0, 84, 93, 96, 99, 114, 120, 121, 123, 163, 163, 176, 186, 213, 238, 250, 258, 279, 280, 303, 325, 332, 338, 341, 360, 395, 411, 414, 424, 449, 500, 510, 537, 586], "ζ = 1/4*": [27, 31, 55, 78, 84, 97, 102, 111, 116, 121, 142, 156, 164, 172, 185, 197, 247, 256, 259, 282, 291, 299, 319, 333, 346, 347, 363, 393, 409, 416, 424, 453, 492, 514, 540, 586], "ζ = 1/2": [52, 56, 63, 67, 87, 90, 103, 112, 118, 122, 150, 155, 157, 167, 182, 199, 245, 249, 267, 284, 293, 298, 329, 331, 349, 357, 367, 391, 408, 417, 424, 455, 487, 517, 540, 586]}}, "density_of_states": {"bin_width_cm-1": 40, "percent_of_modes": [1, 6, 14, 10, 10, 7, 6, 10, 10, 5, 7, 2, 6, 4, 3]}, "mean_frequency_cm-1": 265, "mean_frequency_by_element_cm-1": {"La": 136, "Rh": 189, "O": 350}, "debye_temperature_of_the_mean_frequency_K": 509, "widest_gap_cm-1": 28, "branch_groups": [{"branches": 31, "range_cm-1": [0, 441], "kinetic_energy_percent": {"O": 52, "La": 38}}, {"branches": 4, "range_cm-1": [448, 553], "kinetic_energy_percent": {"O": 96}}, {"branches": 1, "range_cm-1": [581, 586], "kinetic_energy_percent": {"O": 93}}], "zero_point_energy_meV_per_atom": 49.3, "vibrational_free_energy_meV_per_atom": {"50 K": 49, "100 K": 46, "200 K": 33, "298 K": 11, "600 K": -96, "1000 K": -295}, "vibrational_entropy_J_per_K_mol_atoms": {"50 K": 2.3, "100 K": 7.5, "200 K": 17.6, "298 K": 25.5, "600 K": 41.4, "1000 K": 53.8}, "isochoric_heat_capacity_J_per_K_mol_atoms": {"50 K": 4.6, "100 K": 10.8, "200 K": 18.2, "298 K": 21.3, "600 K": 23.9, "1000 K": 24.6}, "isochoric_specific_heat_at_298_K_J_per_g_K": 0.331, "mean_on_site_force_constant_N_per_m": {"La": 187, "Rh": 288, "O": 130}, "rms_displacement_along_one_axis_at_298_K_Å": null, "rms_displacement_along_one_axis_at_0_K_Å": null, "rms_displacement_by_axis_at_298_K_Å": null}, "ground_state": {"method": "r²SCAN", "program": "dft", "energy_above_hull_meV_per_atom": 31, "magnetic_order": "ferromagnetic", "kind_of_order_is_decided_in_this_method": false}, "notes_on_the_results": {"notes": ["No mode is imaginary at the wavevectors that were calculated. Between them the interpolation dips to 12i cm⁻¹ in a few modes, which is probably its own error. Calculated directly at q = (1/8, 1/8, −1/8), where it gave 6i, the lowest mode is 24 cm⁻¹.", "The zone's boundary is listed only where a wave doubles the cell. The softest mode there has 91% of its kinetic energy on O. O moves furthest.", "The displacements are unsettled and may be far off, and the sums at 50 to 200 K are less sure than the rest, since they rest on the longest waves, which the interpolation makes too soft.", "It's calculated as a metal, without LO–TO splitting, so if the real crystal has a gap, the top of each band of modes may be too low.", "The forces are those of its calculated ferromagnetic order at 0 K.", "The dispersion's lines are in the reciprocal axes of the conventional cell, and run from Γ up to the wave that doubles the primitive cell. A point with * is interpolated, which is least sure for the lowest branches, and can make a real mode imaginary. On a superlattice under 10 Å across, a low mode with * can be off by half or more, as one was in our test of HfVGe. Here the interpolation may well make the lowest modes too soft.", "The remaining notes are on the crystal's structure and ground state.", "The magnetic order is undecided, since the lowest states are too close to rank with confidence.", "The ground state leaves out spin–orbit coupling, which is strong on Rh, and can change or remove the moments, and with them the order and any gap."]}, "run_times": {"this_property": ["r²SCAN single point, 163 runs (spin-polarised): from 19 s (12 atoms, 384 k-points) to 9.8 min (96 atoms, 48 k-points) on 16 vCPUs, summing to 7.4 h.", "phonopy, phonon spectrum and thermal properties from given force constants (12 atoms): 2 s on 4 vCPUs (AMD EPYC).", "phonopy, phonon density of states from given force constants (12 atoms): 2 s on 4 vCPUs (AMD EPYC).", "phonopy, phonon dispersion from given force constants (12 atoms): 1 s on 4 vCPUs (AMD EPYC).", "Together these used 118 vCPU-hours."]}}